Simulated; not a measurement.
{"defect": "a dangling bond on N, backed by two Si", "passivant": "Cl", "place": "2.0 Å into the amorphous SiO₂ from interface 2, Si(001) under nitrided SiO₂", "stack": "nitrided SiO₂ on Si(001)", "series": ["one dangling bond's passivants (at H146, a dangling bond on N, backed by two Si) in a stack of nitrided SiO₂ on Si(001), by the passivant", "Cl on the dangling bonds in a stack of nitrided SiO₂ on Si(001)"], "model": "The clean cell has 262 atoms and is 12.2 × 12.2 Å in the plane. It repeats 18 Å of Si and 12 Å of amorphous SiO₂, with no vacuum. In the plane the Si has r²SCAN's lattice constant (a = 5.444 Å). The film is one small, fully bonded network of about 2.3 g/cm³, which stands in for the glass. It has six N atoms near interface 1 and three near interface 2, but its band edges and permittivity are taken as the pure oxide's. The channel's atoms with one, two and three bonds to O or N number 4, 4 and 2 at interface 1, and 4, 6 and 1 at interface 2. The cell is one of 48 networks that were annealed by switching bonds under a model of springs, with five H atoms on chosen sorts of site. The learned potential PET-MAD relaxed the lowest, and r²SCAN chose among eight for a low energy, a clean gap, a small field in the channel and a usual density. The cell was aged until 47 anneals and pushes with PET-MAD proposed nothing that r²SCAN put 0.01 eV lower. r²SCAN then relaxed its atoms and its period. A real interface has many local structures, and this is only one.", "method": "Plane-wave PAW DFT in our DFT code, with waves that fade out about a cutoff of 510 eV and end at 561, the one k-point (¼, ¼, ¼) and 0.01 eV of Gaussian smearing. The meta-GGA r²SCAN and the screened hybrid HSE06 each relaxed all the atoms, at a fixed lattice. The learned potential PET-MAD, which knows no charge, relaxed 11 starts of the bare defect and 40 with the passivant, and proposed their forms. Rough neutral single points, and then the relaxed states' orbitals, suggested which charges could be stable with the Fermi level between about -1.6 and 2.7 eV on HSE06's scale below. No charge past ±4 was tried, nor past ±2 in a cell that differs from the clean one only by an O atom or an added H. r²SCAN relaxed the likeliest forms, and any that were built by rule, with the charge +1, 0 or −1 when bare and +1 or 0 with the passivant. In each charge that the passivated one held, it also relaxed any new form among the lowest two that another learned potential found from those forms and 32 or more distortions. For the passivated defect that search had two rounds, whose starts and forms are counted together, repeats included. The second had more and other distortions, and handed up to twice as many forms to r²SCAN. HSE06 relaxed the lowest of them, and further starts. Each charge's lowest state was then solved again with a free spin and a search for lower electronic states. A charge counts only if it stays at the defect, and its periodic images are removed by this study's own solution of Komsa and Pasquarello's model for layered dielectrics. The single points are only of the charges that HSE06 holds. So small a cell can't show a shallow level. A layer's band edges are calculated apart, in the same functional on a k-mesh, and lined up by the potential at its inner atoms. They are the bulk material's, and lack a thin layer's confinement, though a monolayer's are those of the lone sheet. A crystal's have r²SCAN's shift from spin–orbit coupling, which nothing else has, and a glass's lie in the tails of its bands. No energy has vibrations or temperature.", "known_errors": "Against 10 measured activation energies of H₂'s reaction with dangling bonds and of the H's loss, with zero-point terms, HSE06 was 0.35 eV off on average (16% of their size). That missed our marks, but beat predicting no change between like cases. The others' mean misses were: HISS 0.36 eV (17%), r²SCAN 0.39 eV (18%). At the Si and Ge of a channel, its barriers counted from H₂ in the gas were on average 0.33 eV too low (21%), and its energies to free an H atom 0.48 eV too high (18%). Some of the measured barriers count from H₂ dissolved in the oxide, which could move that first error by 0.1 eV (6%) either way. Those are all in Si, SiGe, SiC or SiO₂, and no other material's, passivant's or step's energy was checked. r²SCAN's anharmonic X–H stretches were on average 2.6% from 12 measured ones, some of them on free surfaces. That failed our check, as it did no better between like cases than predicting no change. Against 10 measured levels of dangling bonds at Si and SiC under SiO₂, HSE06 was 0.58 eV off on average (28% of the gap). That failed our check, as it did no better between like cases than predicting no change. On Si its +1/0 levels were on average 0.31 eV too low (28%), and its 0/−1 levels 0.13 eV too high (12%). On SiC those of a C adatom over a second-layer C, which may not be the measured centre, were 2.01 eV too high (62%). Against 46 measured levels of main-group defects in bulk crystals, placed in the middle of such stacks' channels, HSE06 gave a value for 43, and was 0.13 eV off on average (7% of the gap). That missed our marks, but beat predicting no change between like cases. Against 24 measured levels of transition metals placed likewise, HSE06 was 0.18 eV off on average (13% of the gap). That passed our check. Against 9 measured levels in insulators, which are less surely assigned, HSE06 gave a value for 7, and was 0.54 eV off on average (8% of the insulator's calculated gap), mostly too low. That missed our marks, but beat predicting no change between like cases. Against 36 measured valence offsets at insulators, HSE06 was 0.73 eV off on average (36% of their size), mostly too low. That missed our marks, but beat predicting no change between like cases. HSE06's isotropic hyperfine couplings were a median of 22% from 9 measured ones. That missed our marks, but beat predicting no change between like cases. A 4×4 k-mesh moved r²SCAN's formation energies of seven defects by up to 0.03 eV (about 1%) in a stack on Si that is 12 Å wide, and a Si vacancy's by 0.18 eV (about 5%) in one of 11 Å. The search for forms had one round unless the method says two, and it can miss a lower one, above all in a glass. After one round, a harder search put some charge over 0.1 eV lower in r²SCAN in 18 of 70 random defects, by 0.55 eV on average (19% of those formation energies) and up to 1.3. After two, a third round did so in 8 of 50 others, by 0.47 eV on average (23% of those formation energies) and up to 1.0. A state with fewer than two unpaired electrons had our DFT code's light search for lower electronic states, and its standard one lowered none of 180 such states. In 139 defects, VASP's r²SCAN levels on the same structures differed by 0.02 eV on average (0.8% of the first layer's HSE06 gap). In 73 cases drawn at random, a wider search from another seed found a passivated form over 0.1 eV lower in r²SCAN for 21, by up to 3.44 eV (74% of its binding energy). In 69 cases, VASP's r²SCAN binding energy on the same structures differed by 0.03 eV on average (0.5%).", "notes": ["The stack was built round an H atom at this site, so a larger passivant may have less room than one that was there as the insulator grew.", "In each charge the search preferred forms in which the passivant stays as a cap on that atom. One with other bonds can be lower.", "Bare: The defect may have further levels in its own layer's wider gap, since a charge whose orbital lies in the bands of Si can't be kept on it here.", "Bare: At a level outside the gap of Si, one of the two charges would in time give its carrier to those bands. It stays at the defect here, since this thin cell's gap is wider or its own atoms hold it.", "With the passivant: Other charges were tried only in r²SCAN, which gave none that HSE06 took up. This cell can't show a shallow level.", "With the passivant: The defect may have further levels in its own layer's wider gap, since a charge whose orbital lies in the bands of Si can't be kept on it here."], "conventions": "Edges, levels and orbitals count from each functional's own valence edge of Si, where that layer comes nearest to the bare defect. A built-in field makes that edge vary with depth, which moves any energy that changes the charge. A binding energy is what it takes to remove the passivant, and a reaction energy is negative where passivation gives energy off. An energy at an edge or at mid-gap has the Fermi level there in Si, and each defect in its lowest held charge. Atoms keep their numbers in the clean stack, added ones follow those, and z runs across the layers. Each near atom is at its periodic image nearest the defect, so a bond may cross the cell's edge. An IAO charge is an atom's charge in our DFT code's intrinsic atomic orbitals.", "band_edges_eV": {"HSE06": {"Si": {"valence": 0.0, "conduction": 1.13}, "amorphous SiO₂": {"valence": -3.78, "conduction": 3.69}}, "HISS": {"Si": {"valence": 0.0, "conduction": 1.41}, "amorphous SiO₂": {"valence": -4.28, "conduction": 4.26}}, "TASK": {"Si": {"valence": 0.0, "conduction": 1.0}, "amorphous SiO₂": {"valence": -3.58, "conduction": 4.91}}, "r²SCAN": {"Si": {"valence": 0.0, "conduction": 0.76}, "amorphous SiO₂": {"valence": -3.2, "conduction": 3.16}}, "G₀W₀ from HSE06, in the bulk crystal, on HSE06's scale, with no like correction to the defect's levels": {"known_error": "G₀W₀'s edges aren't shown to be better than the hybrids'. It has no vertex terms or vibrations, its gap of Si is 1.41 eV, or 26% over the 1.12 measured at room temperature, and a start from r²SCAN made seven crystals' gaps 6 to 15% narrower.", "Si": {"valence": -0.55, "conduction": 0.86}}}, "binding_energy_eV": {"against a free Cl atom": {"with both in charge 0": {"HSE06": 1.42, "HISS": 1.38}, "at the valence edge": {"HSE06": 1.18, "HISS": 1.38, "r²SCAN": 0.97}, "at mid-gap": {"HSE06": 0.62, "HISS": 0.73, "r²SCAN": 0.59}, "at the conduction edge": {"HSE06": 0.05, "HISS": 0.02, "r²SCAN": 0.21}}}, "reaction_energy_at_mid-gap_eV": {"exchanging atoms with Cl₂ molecules": {"HSE06": 0.69, "HISS": 0.48, "r²SCAN": 0.71}, "from HCl, giving off 1/2 H₂": {"HSE06": 1.67, "HISS": 1.5, "r²SCAN": 1.68}}, "effect on the gap of Si": {"bare, it has the charge −1 across the gap, as a fixed charge or an ionised acceptor; with the passivant, it is neutral across the gap": ["HSE06", "r²SCAN"], "bare, it has a deep level in the gap; with the passivant, it is neutral across the gap": ["HISS"]}, "lowest_held_charges_as_the_Fermi_level_rises_through_that_gap": {"bare": {"HSE06": ["−1"], "HISS": ["0", "−1"], "TASK": ["−1"], "r²SCAN": ["−1"]}, "passivated": {"HSE06": ["0"], "HISS": ["0"], "r²SCAN": ["0"]}}, "charge_transition_levels_eV": {"bare": {"0/−1": {"HSE06": -0.24, "HISS": 0.05, "TASK": -0.67}}, "passivated": "No deep level was found."}, "agreement_of_the_functionals": {"spread_of_the_binding_energy_at_mid-gap": "0.14 eV, or 23% of HSE06's binding energy", "all_give_the_reaction_with_the_elements_one_sign": true, "all_give_one_effect_on_the_gap": false}, "bare_at_mid-gap_in_HSE06": [{"charge": "−1", "net_spin_moment_mu_B": 0, "atoms": [{"atom": "N145", "bonds_angstrom": {"Si170": 1.624, "Si167": 1.627}, "bond_angles_degrees": [130.2], "iao_charge": -1.23, "iao_charge_in_the_clean_stack": -1.08}], "largest_move_of_a_host_atom_angstrom": {"within 5 Å": 0.13, "beyond": 0.07}, "localised_orbitals": [{"eV": -0.9, "spin": "both", "filling": 1.0, "share_on_the_near_atoms": 0.63, "largest_shares": {"N145": 0.45}}, {"eV": -0.71, "spin": "both", "filling": 1.0, "share_on_the_near_atoms": 0.46, "largest_shares": {"N145": 0.33}}, {"eV": -0.67, "spin": "both", "filling": 1.0, "share_on_the_near_atoms": 0.43, "largest_shares": {"N145": 0.27}}], "included_correction_for_periodic_images_eV": 0.13}], "passivated_in_HSE06": [{"charge": "0", "net_spin_moment_mu_B": 0, "atoms": [{"atom": "Cl263", "bonds_angstrom": {"N145": 1.699}, "iao_charge": 0.14}, {"atom": "N145", "bonds_angstrom": {"Cl263": 1.699, "Si170": 1.725, "Si167": 1.726}, "bond_angles_degrees": [104.2, 112.6, 137.4], "iao_charge": -0.91, "iao_charge_in_the_clean_stack": -1.08}], "new_bonds_angstrom": {"N145–Cl263": 1.7}, "largest_move_of_a_host_atom_angstrom": {"within 5 Å": 0.39, "beyond": 0.15}, "included_correction_for_periodic_images_eV": 0.0, "near_atoms_angstrom": {"N145": [0.71, -0.26, 0.38], "Cl263": [-0.71, 0.26, -0.38], "Si167": [1.83, 1.02, 0.1], "Si170": [0.77, -1.97, 0.58], "O261": [1.53, 1.85, -1.26], "O188": [-0.37, 1.24, 2.54], "O259": [0.56, -2.66, -0.87], "O193": [-0.38, -2.61, 1.51], "O224": [1.82, 2.05, 1.36], "O242": [-2.66, 0.12, 1.67], "O257": [3.22, 0.27, 0.05], "O256": [-1.67, 0.74, -2.68], "O231": [0.09, -1.26, -3.08], "O237": [2.19, -2.22, 1.33], "O217": [-2.92, -1.82, -0.27], "Si9": [1.17, 1.73, 2.83], "Si154": [-3.56, -0.54, 0.51], "N144": [-3.92, 0.67, -0.69], "Si149": [-3.2, 1.1, -2.23]}}], "charges_tried_and_not_held_with_the_passivant": {"r²SCAN": {"+1": "a hole lay in the stack's own filled states, wholly or in part"}}, "run_times": ["r²SCAN relaxation in our DFT code, 5 runs (261 to 262 atoms): 54 to 334 s each on 16 vCPUs (AMD EPYC).", "search of the defect's forms with the learned potential PET-MAD, 3 runs (261 to 262 atoms): 152 to 414 s each on 16 vCPUs (AMD EPYC).", "r²SCAN single point with a search for lower states in our DFT code, 2 runs (261 to 262 atoms): 115 to 116 s each on 16 vCPUs (AMD EPYC).", "r²SCAN rough single points on the proposed forms in our DFT code, 2 runs (261 to 262 atoms): 41 to 140 s each on 16 vCPUs (AMD EPYC, Intel Xeon).", "HSE06 relaxation in our DFT code, 3 runs (261 to 262 atoms): 17 to 28 s each on one H200.", "HSE06 single point with a search for lower states in our DFT code, 3 runs (261 to 262 atoms): 33 to 53 s each on one H200.", "HSE06 relaxation in our DFT code (261 atoms): 28 s on one H100.", "HISS single point with a search for lower states in our DFT code, 3 runs (261 to 262 atoms): 62 to 87 s each on one H200.", "TASK single point with a search for lower states in our DFT code, 3 runs (261 to 262 atoms): 135 to 449 s each on 16 vCPUs (AMD EPYC).", "r²SCAN relaxation in our DFT code, 4 runs (262 atoms): 12 to 18 s each on one H100.", "relaxations with a learned potential, and not DFT, 2 runs (262 atoms): 4 to 5 s each on one shared H100.", "r²SCAN single point with a search for lower states in our DFT code (262 atoms): 12 s on one H100.", "HSE06 relaxation in our DFT code (262 atoms): 436 s on 16 vCPUs (AMD EPYC 9755).", "HSE06 single point with a search for lower states in our DFT code (262 atoms): 36 s on one H100.", "HISS single point with a search for lower states in our DFT code (262 atoms): 66 s on one H100."]}